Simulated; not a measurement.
{"formula": "Cs2PrSmS4", "space_group": "P2/m", "property": "band gap", "method": {"name": "HSE06, without phonons or spin–orbit coupling", "program": "our DFT code", "known_error": "In our tests on six semiconductors with 4f electrons in the core, HSE06's gap was narrower than the measured one, mostly an edge of absorption, by 0.35 eV on average and by up to 0.6."}, "notes": ["Real 4f levels can lie within the gap, and absorb light below it.", "Coordinates of k are in the reciprocal axes of the conventional cell.", "The remaining notes are on the crystal's structure and ground state.", "Pr and Sm are calculated as trivalent, with their 4f electrons held in the core, so those moments and levels are left out. Their PAW files are pslibrary's, regenerated with an added f projector that was set by agreement with VASP.", "Sm's empty 4f level may really lie below the conduction band, and narrow the gap."], "values": {"band_gap_eV": 2.99, "gap_type": "direct", "valence_top_at": "Γ", "conduction_bottom_at": "Γ", "least_direct_gap_eV": 2.99}, "structure": {"cell": {"a": 7.265, "b": 4.194, "c": 8.412, "beta": 106.72}, "sites": [["Cs", "1a", 0, 0, 0], ["Cs", "1e", 0.5, 0.5, 0], ["Pr", "1f", 0, 0.5, 0.5], ["Sm", "1g", 0.5, 0, 0.5], ["S", "2m", 0.2347, 0, 0.6891], ["S", "2n", 0.2758, 0.5, 0.3128]], "relaxed_in": "r²SCAN+rVV10", "starting_structure": "a calculated one from the Alexandria database"}, "ground_state": {"method": "r²SCAN+rVV10", "program": "our DFT code", "energy_above_hull_meV_per_atom": 5, "band_gap_eV": 2.39, "magnetic_order_without_4f_moments": "none"}, "notes_on_the_results": {"notes": ["The conduction bands are as low at the zone-boundary point k = (0.5, 0.5, −0.5), to within 0.01 eV."]}, "run_times": {"this_property": ["Our DFT code, HSE06 single point with band energies (8 atoms, 48 k-points, bands at 5 k-points): 2.1 min on 16 vCPUs (Intel Xeon)."]}}